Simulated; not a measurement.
{"formula": "NaNbS6", "space_group": "Cc", "property": "lattice thermal conductivity", "of": {"temperature_K": 600}, "method": {"name": "the phonons' Boltzmann equation with three-phonon, four-phonon and isotope scattering, and wave-like tunnelling between branches, on forces from r²SCAN", "program": "The DFT code, phono3py 4.13 and FourPhonon 1.3, with our own scripts for the force constants", "known_error": "In our tests near 300 K, some in PBEsol, crystals that were too anharmonic for this method or had imaginary modes came out at 0.3 to 4 times the measured value."}, "notes": ["The crystal is taken as perfectly ordered, and any mixing of its elements on one kind of site, as in a solid solution, would usually lower the conductivity, and greatly if their masses differ widely.", "An element's sites are numbered in the order in which the structure lists them.", "Wavevectors q are in the reciprocal axes of the conventional cell.", "The remaining notes are on the crystal's structure and ground state.", "The gap in r²SCAN is typically 20 to 30% too narrow, by our tests."], "caution": "Some of these results are doubtful; see the notes after them.", "values": {"conductivity_W_per_m_K": null}, "structure": {"cell": {"a": 7.547, "b": 12.801, "c": 7.237, "beta": 97.36}, "sites": [["Na", "4a", 0, 0.1685, 0], ["Nb", "4a", 0.0086, 0.4862, 0.2526], ["S", "4a", 0.1035, 0.3618, 0.517], ["S", "4a", 0.1598, 0.3907, 0.0101], ["S", "4a", 0.2576, 0.0268, 0.4687], ["S", "4a", 0.3117, 0.1402, 0.2825], ["S", "4a", 0.3347, 0.4707, 0.1999], ["S", "4a", 0.401, 0.1943, 0.826]], "relaxed_in": "r²SCAN", "starting_structure": "a calculated one from the Materials Cloud three-dimensional crystals database, as copied in the data set Massive Atomic Diversity"}, "ground_state": {"method": "r²SCAN", "program": "dft", "energy_above_hull_meV_per_atom": 0, "magnetic_order": "none"}, "notes_on_the_results": {"notes": ["The conductivity isn't settled, since at 600 K the calculated widths of its phonons are on average 9.0% of their frequencies, and we trust this perturbation theory only up to 8%. Without four-phonon scattering, whose calculated rates are unsure once they are so high, the mean width would be 5.1%. The fitted force constants give no imaginary phonon.", "The solution itself came to 0.58 W/(m K), as a mean over directions. That and the figures below may be far off, and count as no values. In our tests, crystals that were too anharmonic mostly came out at 0.4 to 0.9 times their measured conductivities, but CuI at 4 times. The force constants were fitted to the forces in 142 randomly displaced supercells, with Born charges found by perturbation theory with r²SCAN.", "By direction, the solution came to 0.34 W/(m K) along a, 0.35 along b and 1.05 along c.", "The heat capacity is 1.85 MJ/(m³ K). In displacements as large as classical thermal motion's, the cubic forces are 24% of the harmonic ones. The strongest bonds set that figure, which says little of a loosely held atom. Over all the modes, most of which carry little heat, the phonons' widths are on average 9.0% of their frequencies, and would be 5.1% without four-phonon scattering. Four-phonon collisions make 29% of the scattering of those that carry the heat.", "Half of the heat is carried by phonons below 36 cm⁻¹, and nine tenths below 97, in a spectrum that reaches 523 and whose widest gap runs from 345 to 506. Half is carried by free paths of over 5.7 nm, in modes that hold 0.69% of the heat capacity. Half is carried by phonons that are faster than 2.1 km/s, and half by those that live longer than 2.3 ps. These medians follow whichever modes still carry the heat, so more scattering can raise them. Those figures are of the mean over directions. In the worst one, half of the heat is carried by modes that hold 0.18% of the heat capacity, and the carriers' velocities have a median component that way of 1.5 km/s, and their lifetimes a median of 3.6 ps. In the best, those are 0.83%, 2.0 km/s and 1.5 ps.", "By frequency, in steps of 20 cm⁻¹ from zero, the shares of the heat are 19, 39, 20, 10, 3, 2, 1, 0, 1 and 0%, with 5% above 200. By branch, counted from the lowest at each wavevector, the first 6 carry 21, 25, 34, 6, 1 and 1%, and the other 42 together 12%.", "These are the 8 modes with the largest shares of the heat on this mesh of 490 wavevectors, each with its number of equivalent wavevectors, its frequency, speed and lifetime, and their joint share: branch 3 at q = (0, 0, 1/7), ×2, 32 cm⁻¹, 4.7 km/s, 8.6 ps, 5.3%; branch 3 at q = (0, 1/5, 1/7), ×4, 35 cm⁻¹, 4.3 km/s, 3.9 ps, 3.2%; branch 3 at q = (1/7, 0, −1/7), ×2, 35 cm⁻¹, 4.3 km/s, 5.6 ps, 2.6%; branch 3 at q = (0, 1/5, 0), ×2, 17 cm⁻¹, 3.0 km/s, 13 ps, 2.4%; branch 3 at q = (1/7, 1/5, −1/7), ×4, 38 cm⁻¹, 3.9 km/s, 3.3 ps, 2.1%; branch 3 at q = (1/7, 0, 0), ×2, 21 cm⁻¹, 3.3 km/s, 7.1 ps, 2.0%; branch 2 at q = (1/7, 0, 0), ×2, 13 cm⁻¹, 2.5 km/s, 12 ps, 2.0%; branch 3 at q = (1/7, 1/5, 0), ×4, 27 cm⁻¹, 3.0 km/s, 4.0 ps, 1.6%. The modes nearest Γ also stand for the longer waves that the mesh misses, so their shares, and those of the lowest frequencies, depend on the mesh. The four-phonon rates are sampled at random, so the lifetime and share of a mode that is scattered mostly that way can be far off.", "It would be 30% higher without four-phonon scattering, the same with one isotope of each element, and the same by relaxation times, which treat every collision as resisting the flow. Tunnelling between modes gives 38% of it, or 0.22 W/(m K), which is left out of the shares of the heat above. Our own correction for the longest sound waves, which phono3py's mesh samples poorly, gives 9% of the conductivity. In grains of 100 nm, whose walls scatter every phonon, it is 0.54 W/(m K), or 93% as much. That includes 0.22 W/(m K) of tunnelling, which was calculated again with the walls' scattering added to the modes' widths. Of the heat in those grains, tunnelling aside, half is carried below 38 cm⁻¹ and nine tenths below 115, and the lowest three branches carry 78%. With tunnelling, the conductivity within such a grain is 0.32 W/(m K) along a, 0.33 along b and 0.98 along c. Tunnelling isn't calculated again for the mean values without four-phonon scattering and with one isotope of each element, but is held at 0.22 W/(m K).", "By the fitted force constants, the lowest optical mode at Γ is 57 cm⁻¹, with 97% of its kinetic energy on S (24% on S6 and 19% on S5); and the lowest mode of the waves that double the cell, at q = (1/2, 1/2, 0), is 25 cm⁻¹, with 63% of its kinetic energy on S (13% on S6 and 13% on S3) and 31% on Nb. Under 40 cm⁻¹ the fit can be off by tens of cm⁻¹, and can hide a weak instability. A mode can be low because its atoms are heavy, so these shares needn't show which atom is held most loosely.", "At 600 K its phonons are strongly damped. Heat then also shifts their frequencies, which is left out, and can change the value by a third or more.", "A separate calculation of its harmonic spectrum, by frozen waves, found no imaginary mode at its own wavevectors."]}, "run_times": {"this_property": ["Drawing of randomly displaced supercells: 2 s on 4 vCPUs (AMD EPYC).", "r²SCAN single point, 146 runs: from 7 s (48 atoms, 6 k-points) to 26 s (80 atoms, 12 k-points) on 16 vCPUs (AMD EPYC), summing to 31 min.", "r²SCAN DFPT permittivity and Born charges with their ground state (16 atoms, 60 k-points, further k-points of its own for the field's response): 24 s on 16 vCPUs (AMD EPYC).", "phono3py and FourPhonon, phonon Boltzmann transport with three-phonon scattering and randomly sampled four-phonon processes, after a fit of force constants to given forces (16 atoms, 490 three-phonon q-points): 11 min on 16 vCPUs (AMD EPYC).", "Together these used 11 vCPU-hours."]}}